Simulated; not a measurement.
{"formula": "CaZrPt2Ga2", "space_group": "P-3m1", "property": "electric field gradients and quadrupole couplings", "method": {"name": "r²SCAN", "program": "dft", "known_error": "These runs use's own PAW data, which differ from the ground state's."}, "notes": ["The gradients are for atoms at rest. Vzz is the tensor's principal value of largest size. A coupling is the size of eQVzz/h, for the isotope's tabulated quadrupole moment Q (Stone, IAEA, INDC(NDS)-0833, 2021).", "Spin–orbit coupling is left out, which can move the gradients at and beside Pt. In our tests it moved some heavy elements' by next to nothing, and Bi's in Bi₂Se₃ by over half.", "We haven't compared a gradient at Pt with measurement, so the known error doesn't cover it."], "caution": "Some of these results are doubtful; see the notes after them.", "values": {"sites": {"Ca": {"Vzz_1e21_V_per_m2": -2.11, "asymmetry": 0.0, "isotope": "43Ca", "quadrupole_coupling_size_MHz": 2.08, "highest_NQR_line_MHz": 0.446}, "Zr": {"Vzz_1e21_V_per_m2": 2.36, "asymmetry": 0.0, "isotope": "91Zr", "quadrupole_coupling_size_MHz": 10.0, "highest_NQR_line_MHz": 3.01}, "Pt": {"Vzz_1e21_V_per_m2": 34.9, "asymmetry": 0.0, "Vzz_axis": "along c"}, "Ga": {"Vzz_1e21_V_per_m2": 15.1, "asymmetry": 0.0, "isotope": "69Ga", "quadrupole_coupling_size_MHz": 62.5, "highest_NQR_line_MHz": 31.2}}}, "structure": {"cell": {"a": 4.4, "c": 6.979}, "sites": [["Ca", "1a", 0, 0, 0], ["Zr", "1b", 0, 0, 0.5], ["Pt", "2d", "1/3", "2/3", 0.3013], ["Ga", "2d", "1/3", "2/3", 0.7127]], "relaxed_in": "r²SCAN", "starting_structure": "a calculated one from the Alexandria database"}, "ground_state": {"method": "r²SCAN", "program": "dft", "energy_above_hull_meV_per_atom": 33, "magnetic_order": "none"}, "notes_on_the_results": {"notes": ["By Löwdin's projections in the DFT code, Pt's d orbitals hold 8.97 electrons, and dxy + dx²−y² − (dxz + dyz)/2 − dz² is −0.11, with z along the axis of Vzz. These counts move charge from anions to cations, so they compare only between sites with like neighbours, and to about 0.03 electron. A positive imbalance makes Vzz more positive, but uneven p orbitals, which aren't counted, often outweigh it.", "The gradient at Pt is what is left of large parts that cancel.", "At Ca, Zr and Ga, a coarser mesh of k-points may change the gradient by up to a quarter, or by 0.04 × 10²¹ V/m² where it is small."]}, "run_times": {"this_property": ["r²SCAN single point with electric field gradients (6 atoms, 3,600 k-points): 53 s on 4 vCPUs (Intel Xeon).", "r²SCAN single point with electric field gradients on a coarser k-mesh as a check (6 atoms, 1,944 k-points): 29 s on 4 vCPUs (Intel Xeon).", "r²SCAN single point (6 atoms, 847 k-points): 19 s on 4 vCPUs (AMD EPYC).", "Together these used 6.7 vCPU-minutes."]}}